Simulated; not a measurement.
{"formula": "La2PtAu3Ge4", "space_group": "P-4m2", "property": "plasma frequency and Fermi velocity", "method": {"name": "r²SCAN", "program": "The DFT code and BoltzTraP2 26.3.1", "known_error": "In our tests on 28 metals, its plasma frequencies missed the measured ones by 13% in the median and were mostly too high, most of all in the magnets Fe and FeSn, at 1.7 and 2.6 times the measured."}, "notes": ["BoltzTraP2 interpolated the bands from 4356 irreducible k-points. The sums over the Fermi surface are at 300 K, without spin–orbit coupling. The plasma frequency is Drude's, unscreened. All electrons are taken to have one mean free path λ, which isn't calculated. Correlations that make electrons heavier are left out."], "structure": {"cell": {"a": 4.465, "c": 10.381}, "sites": [["La", "2g", 0, 0.5, 0.2431], ["Pt", "1a", 0, 0, 0], ["Au", "1b", 0.5, 0.5, 0], ["Au", "2g", 0, 0.5, 0.6305], ["Ge", "1c", 0.5, 0.5, 0.5], ["Ge", "1d", 0, 0, 0.5], ["Ge", "2g", 0, 0.5, 0.8739]], "relaxed_in": "r²SCAN", "starting_structure": "a calculated one from the Alexandria database"}, "values": {"plasma_frequency_eV": 4.33, "rms_fermi_velocity_1e5_m_per_s": 6.03, "resistivity_times_mean_free_path_1e-16_ohm_m2": 17.3, "lowest_plasma_frequency_eV": 3.45, "highest_plasma_frequency_eV": 4.71, "resistivity_times_mean_free_path_along_best_axis_1e-16_ohm_m2": 14.7, "resistivity_times_mean_free_path_along_worst_axis_1e-16_ohm_m2": 26.9}, "ground_state": {"method": "r²SCAN", "program": "dft", "energy_above_hull_meV_per_atom": 59, "magnetic_order": "none"}, "notes_on_the_results": {"notes": ["The plasma frequency is 4.71 eV in the ab plane and 3.45 along c, with a root mean square of 4.33. On their own k-mesh, these sums have 0.41 states per eV and atom at the Fermi level.", "The resistivity times λ is 14.7 × 10⁻¹⁶ Ω m² in the ab plane and 26.9 along c, with a harmonic mean of 17.3."]}, "run_times": {"this_property": ["r²SCAN single point with band energies (10 atoms, 256 k-points, bands at 50 k-points): 30 s on 4 vCPUs (AMD EPYC).", "r²SCAN single point with band energies, 14 runs (10 atoms, 256 k-points): from 16 s (bands at 105 k-points) to 56 s (bands at 825 k-points) on 16 vCPUs (AMD EPYC), summing to 9.2 min.", "BoltzTraP2, band interpolation and Boltzmann transport, 5 runs (10 atoms, 5 bands): from 4 s (50 irreducible k-points) to 25 s (1,650 irreducible k-points) on 4 vCPUs (AMD EPYC), summing to 50 s.", "BoltzTraP2, band interpolation and Boltzmann transport (10 atoms, 5 bands, 4,356 irreducible k-points): 87 s on 32 vCPUs (AMD EPYC).", "Together these used 3.3 vCPU-hours."]}}